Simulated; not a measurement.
{"material": "amorphous Si₆₃Zn₃₇ oxide", "family": "optical oxide films and glasses", "design": {"base": "Si", "second": "Zn", "second_percent": 37, "third": null, "third_percent": 0, "fourth": null, "fourth_percent": 0}, "nominal_atomic_percent": {"O": 61.98, "Si": 23.95, "Zn": 14.07}, "method": "One cell of this glass, which learned potentials quenched from the melt and DFT then relaxed. One cell's values scatter about the glass's. Springs kept the hot anions from pairing. So fast a quench leaves more disorder than a real glass has, and the composition may really crystallise or unmix. VASP then calculated the cells in r²SCAN+rVV10 at one k-point, without spin. A cell counts as relaxed if no force is over 0.15 eV/Å. A learned potential proposes how the ions follow a strain or a field, and directions in which it slides are pinned. That can leave one cell's modulus a fifth too high. The moduli are Voigt's averages, an upper bound. Neighbours are counted within 1.32 times the cation's usual distance to its three nearest anions, and their means are over the cations. The mean bond length averages each kind of bond's median. The formation energy is from the elements' crystals and molecules, whose runs had their own cutoff and k-meshes, with no correction. The electrons' responses are plain r²SCAN's. The spectrum is of independent electrons on a finer mesh, with the empty bands raised by HSE06's shift. Tauc's line is fitted where α is 30,000 to 200,000 per cm, and no gap is given where it ends well below the cells' lowest transitions. The index is at 633 nm, from ε∞ in a finite field, with that spectrum's dispersion.", "check_against_measurements": {"summary": "Against measurements on dense films and bulk glasses of oxides and oxynitrides, this method's mean error, and its root-mean-square error in a change, were: density 1% low and 5% (45 cases); Young's modulus 18% low and 21% (29 cases); index 1% high and 3% (34 cases); dielectric constant κ 3% low and 37% (76 cases); Tauc gap 13% low and 23% (31 cases, and 1 with no value). Over amorphous materials of all sorts, they were 1% high and 2% for 50 bond lengths, and 1% high and 13% for 53 coordination numbers. No formation energy or thermal conductivity was compared.", "properties": {"density": {"bar": "met", "least_change_taken_as_resolved": "12%"}, "Young's modulus": {"bar": "missed, with an error in a change of 21% (23% among films), against a bar of 11% and 64% for predicting no change", "least_change_taken_as_resolved": "26%"}, "refractive index": {"bar": "missed, with an error in a change of 4.1% among films, against a bar of 3.5% and 19% for predicting no change", "least_change_taken_as_resolved": "7%"}, "dielectric constant κ": {"bar": "missed, with an error in a change of 37% (45% among films), against a bar of 15% and 90% for predicting no change", "least_change_taken_as_resolved": "57%"}, "Tauc gap": {"bar": "missed, with an error in a change of 23%, against a bar of 9% and 39% for predicting no change", "least_change_taken_as_resolved": "26%"}, "mean bond length": {"bar": "missed, with an error in a change of 2.7% among films, against a bar of 2% and 22% for predicting no change", "least_change_taken_as_resolved": "4%"}, "mean coordination number": {"bar": "missed, with an error in a change of 13% (15% among films), against a bar of 10% and 69% for predicting no change", "least_change_taken_as_resolved": "17%"}}}, "atoms_in_the_cell": {"O": 62, "Si": 24, "Zn": 14}, "density_g_per_cm3": 2.925, "youngs_modulus_gpa": 55.045, "mean_coordination": 3.947, "mean_bond_length_angstrom": 1.749, "formation_energy_ev_per_atom": -2.547, "bulk_modulus_gpa": 34.682, "shear_modulus_gpa": 22.277, "failures": [], "structure_from_the_learned_potential": {"cubic_cell_side_angstrom": 11.375, "positions_angstrom": {"O": [[6.227, 8.734, 8.208], [2.353, 0.595, 11.067], [5.526, 4.544, 0.075], [1.478, 9.44, 4.477], [7.806, 8.789, 5.984], [0.548, 2.426, 4.744], [10.087, 3.886, 1.137], [8.077, 1.496, 8.008], [4.289, 7.847, 2.421], [6.176, 0.013, 9.396], [4.678, 0.662, 2.705], [6.147, 0.079, 6.937], [7.259, 1.292, 4.918], [0.985, 0.273, 8.796], [3.163, 2.854, 3.766], [0.837, 4.873, 6.374], [10.556, 5.893, 8.513], [0.729, 7.019, 4.945], [9.582, 10.152, 1.365], [9.553, 3.002, 5.867], [4.53, 0.984, 5.217], [4.669, 2.841, 9.549], [8.714, 5.491, 11.009], [8.967, 0.361, 10.631], [9.924, 6.362, 6.105], [3.381, 5.711, 1.181], [3.752, 9.167, 7.23], [10.111, 11.06, 3.815], [1.368, 2.486, 7.492], [2.16, 0.745, 3.615], [2.56, 8.048, 0.356], [3.313, 4.051, 6.872], [10.806, 4.751, 4.233], [6.137, 3.512, 6.828], [6.131, 10.293, 4.562], [6.143, 4.884, 9.124], [3.824, 7.271, 9.609], [5.383, 1.377, 0.382], [6.282, 6.103, 2.128], [0.064, 10.589, 10.962], [1.199, 7.331, 9.482], [10.239, 3.448, 9.913], [5.512, 6.069, 6.886], [8.09, 5.18, 7.447], [3.46, 0.893, 7.945], [7.316, 0.903, 1.942], [6.213, 7.729, 4.242], [10.799, 8.557, 3.139], [2.341, 9.658, 9.76], [0.905, 2.814, 2.199], [8.251, 9.215, 3.409], [9.84, 2.506, 3.248], [0.026, 5.499, 10.927], [5.741, 3.026, 2.56], [8.293, 10.269, 8.057], [1.726, 7.371, 2.663], [7.291, 2.755, 10.423], [4.512, 5.68, 3.912], [8.688, 7.646, 8.126], [1.529, 0.051, 6.27], [10.579, 1.186, 1.116], [1.609, 4.813, 8.833]], "Si": [[10.12, 11.241, 0.27], [1.765, 4.047, 7.403], [7.127, 9.003, 4.554], [10.697, 2.602, 1.814], [5.829, 1.57, 1.921], [6.048, 0.321, 5.332], [1.621, 2.331, 3.541], [5.365, 6.878, 3.189], [11.249, 5.76, 5.431], [9.299, 6.264, 7.594], [0.504, 5.868, 9.438], [5.977, 3.611, 10.166], [7.702, 8.817, 7.617], [7.263, 0.128, 8.196], [2.477, 8.089, 10.12], [1.45, 10.988, 10.206], [3.749, 1.274, 3.827], [10.034, 4.575, 11.024], [10.457, 3.208, 4.625], [6.488, 4.952, 7.554], [9.708, 9.73, 2.924], [1.843, 0.935, 7.605], [0.849, 8.119, 3.772], [2.977, 7.218, 1.673]], "Zn": [[7.111, 0.789, 11.067], [4.692, 10.534, 8.203], [7.824, 2.558, 6.377], [8.499, 0.976, 3.43], [7.333, 5.521, 0.761], [0.492, 11.199, 4.645], [4.729, 4.517, 2.105], [4.304, 5.868, 10.79], [4.333, 5.08, 5.639], [4.481, 2.573, 7.609], [2.468, 9.667, 6.078], [4.746, 7.606, 7.828], [9.021, 2.161, 9.539], [3.899, 1.401, 10.561]]}}, "structure_relaxed_by_dft": {"cubic_cell_side_angstrom": 11.358, "positions_angstrom": {"O": [[6.215, 8.731, 8.208], [2.351, 0.593, 11.057], [5.528, 4.541, 0.077], [1.484, 9.432, 4.45], [7.794, 8.793, 5.983], [0.547, 2.428, 4.745], [10.05, 3.872, 1.131], [8.051, 1.514, 8.001], [4.276, 7.829, 2.423], [6.165, 0.017, 9.408], [4.679, 0.654, 2.711], [6.129, 0.085, 6.941], [7.242, 1.288, 4.912], [0.967, 0.273, 8.788], [3.161, 2.862, 3.768], [0.836, 4.858, 6.357], [10.538, 5.874, 8.506], [0.738, 7.009, 4.938], [9.567, 10.139, 1.372], [9.541, 2.995, 5.868], [4.514, 0.993, 5.224], [4.672, 2.831, 9.527], [8.703, 5.464, 10.948], [8.955, 0.357, 10.616], [9.91, 6.362, 6.095], [3.371, 5.698, 1.17], [3.734, 9.138, 7.218], [10.089, 11.049, 3.819], [1.374, 2.484, 7.489], [2.151, 0.749, 3.602], [2.565, 8.043, 0.347], [3.316, 4.035, 6.853], [10.781, 4.748, 4.219], [6.111, 3.514, 6.795], [6.095, 10.272, 4.57], [6.132, 4.878, 9.104], [3.822, 7.255, 9.583], [5.364, 1.424, 0.395], [6.298, 6.127, 2.099], [0.066, 10.557, 10.951], [1.194, 7.329, 9.464], [10.263, 3.416, 9.9], [5.5, 6.063, 6.857], [8.076, 5.176, 7.432], [3.454, 0.873, 7.955], [7.311, 0.905, 1.937], [6.203, 7.707, 4.247], [10.768, 8.538, 3.148], [2.351, 9.653, 9.737], [0.9, 2.826, 2.198], [8.222, 9.219, 3.411], [9.831, 2.488, 3.247], [0.037, 5.484, 10.917], [5.733, 3.024, 2.6], [8.284, 10.271, 8.053], [1.706, 7.353, 2.642], [7.295, 2.757, 10.415], [4.527, 5.649, 3.885], [8.683, 7.646, 8.116], [1.539, 0.059, 6.255], [10.575, 1.177, 1.112], [1.618, 4.817, 8.815]], "Si": [[10.107, 11.215, 0.27], [1.771, 4.044, 7.389], [7.103, 8.991, 4.555], [10.679, 2.596, 1.807], [5.823, 1.576, 1.935], [6.029, 0.322, 5.337], [1.617, 2.338, 3.539], [5.368, 6.864, 3.175], [11.234, 5.754, 5.419], [9.287, 6.258, 7.584], [0.508, 5.861, 9.426], [5.975, 3.605, 10.151], [7.693, 8.819, 7.615], [7.244, 0.142, 8.199], [2.48, 8.083, 10.094], [1.447, 10.97, 10.193], [3.742, 1.276, 3.825], [10.029, 4.556, 10.997], [10.439, 3.206, 4.622], [6.474, 4.951, 7.533], [9.684, 9.717, 2.929], [1.837, 0.93, 7.601], [0.847, 8.106, 3.762], [2.967, 7.206, 1.665]], "Zn": [[7.098, 0.789, 11.074], [4.678, 10.497, 8.205], [7.806, 2.566, 6.361], [8.489, 0.972, 3.434], [7.323, 5.522, 0.727], [0.484, 11.177, 4.645], [4.725, 4.503, 2.097], [4.284, 5.854, 10.771], [4.357, 5.017, 5.604], [4.471, 2.55, 7.595], [2.47, 9.665, 6.056], [4.74, 7.59, 7.796], [9.015, 2.151, 9.533], [3.899, 1.39, 10.536]]}}, "run_times": ["melt and quench on the learned potential PET-MAD-S 1.6 (with VASP's single points, to correct its pressure), 6 runs (100 atoms): 8,144 to 8,860 s each on 4 vCPUs (AMD EPYC).", "r²SCAN+rVV10 relaxation in VASP, 6 runs (100 atoms): 645 to 2,121 s each on 16 vCPUs (AMD EPYC, Intel Xeon).", "r²SCAN response to a field in VASP, 4 runs (100 atoms): 1,252 to 1,984 s each on 16 vCPUs (AMD EPYC).", "r²SCAN+rVV10 force constants in VASP, 4 runs (100 atoms): 1,203 to 1,679 s each on 16 vCPUs (AMD EPYC).", "r²SCAN+rVV10 elastic constants in VASP, 6 runs (100 atoms): 1,533 to 2,630 s each on 16 vCPUs (AMD EPYC, Intel Xeon).", "HSE06 levels in VASP, 4 runs (100 atoms): 194 to 347 s each on 16 vCPUs (AMD EPYC, Intel Xeon).", "r²SCAN optical spectrum in VASP, 4 runs (100 atoms): 463 to 755 s each on 16 vCPUs (AMD EPYC, Intel Xeon).", "r²SCAN response to a field in VASP (again, by damped steps, as the Born charges had missed their sum rule), 2 runs (100 atoms): 2,606 to 3,045 s each on 16 vCPUs (AMD EPYC)."]}